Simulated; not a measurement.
{"material": "In on β-Ga₂O₃(001)", "family": "contacts to zinc oxide and gallium oxide", "design": {"semiconductor": "beta-Ga2O3", "face": "(001)", "contact": "In"}, "name": "In on β-Ga₂O₃(001)", "semiconductor": "beta-Ga2O3", "semiconductor_face": "(001)", "contact": "In", "contact_structure": "body-centred tetragonal", "contact_space_group": "I4/mmm", "spin": "none, so any magnetic order is left out", "terminating_element": null, "segregated_element": null, "method": "Periodic cells of alternating semiconductor and contact, each with two interfaces and its own orientation of the contact, which takes the strain. The learned potential PET-MAD chose each cell's endings and arrangement. The DFT code then relaxed all but the semiconductor's middle in r²SCAN (PAW, 480 eV). A barrier joins r²SCAN's Fermi level to the bulk's HSE06 band edges through the electrostatic potential in that middle. It and the interface energy are means of the cell's two interfaces. The interface energy is against the bulk semiconductor and the strained contact, whose strain energy is the learned potential's, at the chemical potentials given, which are in the middle of any range that is left free, and against the pure element for any added atoms. That with no reservoir has each cell at the potentials that favour it least, of those that the two crystals allow. A relaxation has settled once its forces are under 0.12 eV/Å and the next step promises under 0.03 eV, or once they are under 0.35 eV/Å and two steps have gained under 0.03 eV.", "check_against_measurements": {"summary": "This method failed its comparison with measurements on such contacts. Against published electron barriers of 28 contacts on ZnO and β-Ga₂O₃, it was 0.57 eV off (root mean square), and 0.28 eV too low on average. The difference between two contacts was 0.75 eV off, which is worse than the 0.25 eV of predicting none, as it makes barriers vary with the metal far more than measured ones do. Compounds and interface energies are unchecked. That comparison came before the search was made to favour stoichiometric faces, and a rerun of most of its cases was still worse than predicting none. The calculated gaps of ZnO and β-Ga₂O₃ are only 2.50 and 4.19 eV, against a measured 3.35 (as quoted in Allen's thesis, University of Canterbury, 2008) and 4.88 (as quoted by Mock et al., Physical Review B 96, 245205, 2017), so hole barriers are probably too low. So these values are this method's, and aren't known to be a real contact's.", "properties": {}}, "notes": ["every interface is clean and at 0 K; the search lets the outer 3 to 4 Å of each crystal mix, which for a reactive metal can take up most or all of the contact, as that may be only 11 Å thick", "the search is short and can miss the lowest arrangement, and the barriers have no image lowering or band bending", "the k-mesh is shifted to leave out the zone's centre, so states at a band's very edge aren't sampled; a negative barrier means that the Fermi level lies in the band, and its size is rough", "in choosing the cells, any more or less O than a stoichiometric face has was priced at whichever end of the semiconductor's range of chemical potentials favours it least"], "caution": "Some of these results are doubtful; see the notes after them.", "electron_barrier_eV": 1.33, "hole_barrier_eV": 2.86, "hse06_band_gap_eV": 4.19, "interface_energy_J_per_m2": 0.93, "interface_energy_with_no_reservoir_J_per_m2": 0.99, "values_are": "means over the cells", "cells_without_a_result": 0, "barrier_standard_error_eV": 0.16, "barrier_standard_error_is": "from the 0.27 eV by which such a contact's cells usually scatter", "chemical_potentials_against_the_elements_eV": {"Ga": -2.61, "O": -1.74, "In": 0.0}, "cells": [{"contact_face": "(101)", "contact_strains_percent": [-0.6, -3.1], "area_angstrom2": 74.5, "formula": "Ga64In40O97", "electron_barrier_eV": 1.27, "hole_barrier_eV": 2.92, "interface_energy_J_per_m2": 0.81, "rough_electron_barriers_at_the_semiconductors_upper_and_lower_faces_from_the_field_in_its_middle_eV": [1.41, 1.13], "k_mesh": [4, 2, 1], "largest_force_eV_per_angstrom": 0.094, "relaxation_settled": true, "thickest_mixed_layer_angstrom": 0.0, "contact_atoms": 40, "contact_atoms_over_3.6_angstrom_from_the_semiconductors": 24, "structure_from_the_learned_potential": {"lattice_angstrom": [[-1.519, 6.128, 0.0], [-12.153, 0.0, 0.0], [4.997, -1.183, 37.126]], "species": ["In", "In", "In", "In", "In", "In", "In", "In", "In", "In", "In", "In", "In", "In", "In", "In", "O", "O", "O", "O", "O", "Ga", "Ga", "Ga", "Ga", "O", "O", "O", "O", "Ga", "Ga", "Ga", "Ga", "O", "O", "O", "O", "O", "O", "O", "O", "Ga", "Ga", "Ga", "Ga", "O", "O", "O", "O", "Ga", "Ga", "Ga", "Ga", "O", "O", "O", "O", "O", "O", "O", "O", "Ga", "Ga", "Ga", "Ga", "O", "O", "O", "O", "Ga", "Ga", "Ga", "Ga", "O", "O", "O", "O", "O", "O", "O", "O", "Ga", "Ga", "Ga", "Ga", "O", "O", "O", "O", "Ga", "Ga", "Ga", "Ga", "O", "O", "O", "O", "O", "O", "O", "O", "Ga", "Ga", "Ga", "Ga", "O", "O", "O", "O", "Ga", "Ga", "Ga", "Ga", "O", "O", "O", "O", "O", "O", "O", "O", "Ga", "Ga", "Ga", "Ga", "O", "O", "O", "O", "Ga", "Ga", "Ga", "Ga", "O", "O", "O", "O", "O", "O", "O", "O", "Ga", "Ga", "Ga", "Ga", "O", "O", "O", "O", "Ga", "Ga", "Ga", "Ga", "O", "O", "O", "O", "O", "O", "O", "O", "Ga", "Ga", "Ga", "Ga", "O", "O", "O", "O", "Ga", "Ga", "Ga", "Ga", "O", "O", "O", "O", "In", "In", "In", "In", "In", "In", "In", "In", "In", "In", "In", "In", "In", "In", "In", "In", "In", "In", "In", "In", "In", "In", "In", "In"], "cartesian_positions_angstrom": [[-8.348, 1.239, -16.355], [-12.14, 3.212, -15.653], [-5.461, 2.261, -15.622], [-2.244, 1.16, -16.285], [-11.227, 0.249, -15.847], [-3.057, 4.281, -15.484], [-9.146, 4.526, -15.485], [-6.014, 5.451, -15.038], [-7.962, 2.361, -13.466], [-10.983, 3.588, -12.946], [-1.904, 3.884, -12.845], [-10.515, 0.503, -12.756], [-1.478, 0.792, -12.704], [-4.549, 1.608, -12.593], [-8.795, 5.685, -12.609], [-5.426, 4.689, -12.252], [-7.526, 3.934, -11.897], [-4.531, 0.19, -10.778], [-1.537, 0.128, -10.676], [-10.634, 0.105, -10.693], [-7.577, 0.059, -10.618], [-10.661, 3.383, -10.211], [-1.535, 3.405, -10.192], [-4.564, 3.375, -10.096], [-7.61, 3.338, -10.107], [-9.138, 2.353, -9.977], [-12.18, 2.366, -9.926], [-6.087, 2.328, -9.888], [-3.047, 2.372, -9.876], [-12.156, 0.448, -9.536], [-9.128, 0.435, -9.529], [-3.022, 0.466, -9.497], [-6.069, 0.434, -9.496], [-1.528, 4.69, -8.841], [-10.64, 4.667, -8.844], [-4.567, 4.703, -8.798], [-7.563, 4.678, -8.831], [-4.558, 0.623, -8.131], [-10.63, 0.617, -8.126], [-7.606, 0.611, -8.107], [-1.521, 0.625, -8.106], [-12.157, 4.846, -7.424], [-3.034, 4.863, -7.4], [-9.124, 4.85, -7.411], [-6.072, 4.846, -7.395], [-9.11, 2.933, -7.15], [-12.153, 2.937, -7.129], [-6.076, 2.931, -7.119], [-3.045, 2.946, -7.114], [-10.634, 1.948, -6.808], [-4.556, 1.948, -6.795], [-1.521, 1.959, -6.796], [-7.597, 1.942, -6.793], [-1.514, 5.212, -6.265], [-10.638, 5.206, -6.271], [-7.599, 5.213, -6.27], [-4.559, 5.224, -6.258], [-10.631, 1.488, -5.038], [-7.597, 1.48, -5.029], [-4.558, 1.476, -5.032], [-1.52, 1.485, -5.031], [-1.519, 4.751, -4.484], [-10.634, 4.751, -4.484], [-7.596, 4.751, -4.484], [-4.557, 4.751, -4.484], [-12.153, 3.757, -4.196], [-9.115, 3.757, -4.196], [-6.076, 3.757, -4.196], [-3.038, 3.757, -4.196], [-12.153, 1.848, -3.866], [-9.115, 1.848, -3.866], [-6.076, 1.848, -3.866], [-3.038, 1.848, -3.866], [-1.519, 6.085, -3.178], [-10.634, 6.085, -3.178], [-7.596, 6.085, -3.178], [-4.557, 6.085, -3.178], [-10.634, 2.013, -2.462], [-7.596, 2.013, -2.462], [-4.557, 2.013, -2.462], [-1.519, 2.013, -2.462], [-10.634, 0.123, -1.775], [-7.596, 0.123, -1.775], [-4.557, 0.123, -1.775], [-1.519, 0.123, -1.775], [-12.153, 4.341, -1.445], [-9.115, 4.341, -1.445], [-6.076, 4.341, -1.445], [-3.038, 4.341, -1.445], [-10.634, 3.348, -1.156], [-7.596, 3.348, -1.156], [-4.557, 3.348, -1.156], [-1.519, 3.348, -1.156], [-12.153, 0.476, -0.616], [-9.115, 0.476, -0.616], [-6.076, 0.476, -0.616], [-3.038, 0.476, -0.616], [-10.634, 2.88, 0.616], [-7.596, 2.88, 0.616], [-4.557, 2.88, 0.616], [-1.519, 2.88, 0.616], [-12.153, 0.008, 1.156], [-9.115, 0.008, 1.156], [-6.076, 0.008, 1.156], [-3.038, 0.008, 1.156], [-12.153, 5.143, 1.445], [-9.115, 5.143, 1.445], [-6.076, 5.143, 1.445], [-3.038, 5.143, 1.445], [-12.153, 3.233, 1.775], [-9.115, 3.233, 1.775], [-6.076, 3.233, 1.775], [-3.038, 3.233, 1.775], [-12.153, 1.343, 2.462], [-9.115, 1.343, 2.462], [-6.076, 1.343, 2.462], [-3.038, 1.343, 2.462], [-10.634, 3.399, 3.178], [-7.596, 3.399, 3.178], [-4.557, 3.399, 3.178], [-1.519, 3.399, 3.178], [-10.634, 1.509, 3.866], [-7.596, 1.509, 3.866], [-4.557, 1.509, 3.866], [-1.519, 1.509, 3.866], [-12.153, 5.727, 4.196], [-9.115, 5.727, 4.196], [-6.076, 5.727, 4.196], [-3.038, 5.727, 4.196], [-10.634, 4.734, 4.484], [-7.596, 4.734, 4.484], [-4.557, 4.734, 4.484], [-1.519, 4.734, 4.484], [-12.153, 1.876, 5.031], [-9.115, 1.875, 5.031], [-6.076, 1.878, 5.027], [-3.037, 1.877, 5.029], [-10.635, 4.274, 6.267], [-7.599, 4.27, 6.263], [-4.556, 4.272, 6.264], [-1.516, 4.274, 6.266], [-9.112, 1.406, 6.798], [-6.074, 1.406, 6.792], [-3.037, 1.406, 6.795], [-12.152, 1.408, 6.799], [-4.556, 0.415, 7.113], [-7.593, 0.416, 7.117], [-1.518, 0.418, 7.123], [-10.633, 0.42, 7.126], [-9.116, 4.632, 7.411], [-6.078, 4.628, 7.405], [-3.038, 4.63, 7.406], [-12.152, 4.634, 7.413], [-9.117, 2.739, 8.107], [-6.078, 2.737, 8.103], [-3.036, 2.739, 8.105], [-12.155, 2.738, 8.114], [-7.596, 4.8, 8.825], [-10.641, 4.805, 8.842], [-4.559, 4.798, 8.825], [-1.519, 4.8, 8.833], [-4.557, 2.91, 9.513], [-7.598, 2.908, 9.515], [-1.522, 2.912, 9.52], [-10.637, 2.913, 9.518], [-4.552, 0.99, 9.897], [-7.607, 0.988, 9.904], [-1.516, 0.99, 9.92], [-10.637, 0.992, 9.931], [-7.598, 6.116, 10.139], [-4.557, 6.1, 10.148], [-10.639, 6.099, 10.183], [-1.52, 6.1, 10.158], [-9.116, 3.249, 10.664], [-3.04, 3.239, 10.667], [-6.078, 3.216, 10.666], [-12.155, 3.25, 10.68], [-3.031, 2.524, 12.666], [-6.071, 2.604, 12.685], [-12.151, 2.499, 12.654], [-9.134, 2.679, 12.694], [-4.55, 5.504, 12.785], [-7.589, 5.505, 12.769], [-1.503, 5.49, 12.826], [-10.597, 5.705, 12.902], [-9.016, 4.648, 15.473], [-12.166, 4.374, 15.282], [-12.06, 1.313, 15.656], [-9.028, 1.482, 15.711], [-3.268, 4.93, 15.46], [-6.216, 6.118, 15.35], [-2.858, 2.159, 16.497], [-6.119, 2.743, 15.829], [-2.012, 3.304, 19.304], [-5.901, 5.008, 18.126], [-8.963, 6.265, 18.158], [-12.007, 5.384, 18.083], [-1.35, 0.064, 18.407], [-5.061, 2.066, 18.912], [-8.36, 3.16, 18.765], [-11.248, 2.347, 18.689]]}, "structure_relaxed_in_r2scan": {"lattice_angstrom": [[-1.519, 6.128, 0.0], [-12.153, 0.0, 0.0], [5.231, -1.207, 36.878]], "species": ["In", "In", "In", "In", "In", "In", "In", "In", "In", "In", "In", "In", "In", "In", "In", "In", "O", "O", "O", "O", "O", "Ga", "Ga", "Ga", "Ga", "O", "O", "O", "O", "Ga", "Ga", "Ga", "Ga", "O", "O", "O", "O", "O", "O", "O", "O", "Ga", "Ga", "Ga", "Ga", "O", "O", "O", "O", "Ga", "Ga", "Ga", "Ga", "O", "O", "O", "O", "O", "O", "O", "O", "Ga", "Ga", "Ga", "Ga", "O", "O", "O", "O", "Ga", "Ga", "Ga", "Ga", "O", "O", "O", "O", "O", "O", "O", "O", "Ga", "Ga", "Ga", "Ga", "O", "O", "O", "O", "Ga", "Ga", "Ga", "Ga", "O", "O", "O", "O", "O", "O", "O", "O", "Ga", "Ga", "Ga", "Ga", "O", "O", "O", "O", "Ga", "Ga", "Ga", "Ga", "O", "O", "O", "O", "O", "O", "O", "O", "Ga", "Ga", "Ga", "Ga", "O", "O", "O", "O", "Ga", "Ga", "Ga", "Ga", "O", "O", "O", "O", "O", "O", "O", "O", "Ga", "Ga", "Ga", "Ga", "O", "O", "O", "O", "Ga", "Ga", "Ga", "Ga", "O", "O", "O", "O", "O", "O", "O", "O", "Ga", "Ga", "Ga", "Ga", "O", "O", "O", "O", "Ga", "Ga", "Ga", "Ga", "O", "O", "O", "O", "In", "In", "In", "In", "In", "In", "In", "In", "In", "In", "In", "In", "In", "In", "In", "In", "In", "In", "In", "In", "In", "In", "In", "In"], "cartesian_positions_angstrom": [[-8.419, 1.15, -16.366], [-12.23, 3.005, -15.5], [-5.658, 2.358, -15.556], [-2.305, 1.067, -16.146], [-11.209, 0.074, -15.695], [-3.231, 4.26, -15.31], [-9.292, 4.517, -15.369], [-6.235, 5.567, -14.977], [-7.978, 2.392, -13.495], [-10.85, 3.569, -12.908], [-1.678, 3.797, -12.906], [-10.521, 0.476, -12.755], [-1.474, 0.616, -12.772], [-4.423, 1.637, -12.647], [-8.738, 5.785, -12.615], [-5.465, 4.71, -12.242], [-7.547, 3.936, -11.882], [-4.518, 0.215, -10.756], [-1.522, 0.135, -10.674], [-10.615, 0.118, -10.674], [-7.559, 0.08, -10.606], [-10.647, 3.377, -10.21], [-1.516, 3.424, -10.229], [-4.565, 3.402, -10.112], [-7.607, 3.339, -10.104], [-9.124, 2.352, -9.911], [-12.172, 2.375, -9.884], [-6.077, 2.346, -9.861], [-3.042, 2.396, -9.9], [-12.145, 0.458, -9.543], [-9.108, 0.436, -9.525], [-3.01, 0.487, -9.505], [-6.054, 0.448, -9.499], [-1.521, 4.696, -8.834], [-10.627, 4.668, -8.827], [-4.561, 4.715, -8.786], [-7.555, 4.686, -8.817], [-4.551, 0.637, -8.118], [-10.627, 0.622, -8.109], [-7.592, 0.617, -8.086], [-1.519, 0.636, -8.099], [-12.15, 4.858, -7.436], [-3.03, 4.875, -7.417], [-9.118, 4.861, -7.417], [-6.07, 4.864, -7.404], [-9.105, 2.948, -7.107], [-12.146, 2.952, -7.096], [-6.074, 2.949, -7.09], [-3.039, 2.957, -7.104], [-10.628, 1.956, -6.809], [-4.553, 1.963, -6.798], [-1.515, 1.972, -6.802], [-7.592, 1.953, -6.793], [-1.514, 5.211, -6.26], [-10.635, 5.208, -6.259], [-7.594, 5.216, -6.258], [-4.555, 5.225, -6.25], [-10.632, 1.5, -5.028], [-7.595, 1.494, -5.019], [-4.556, 1.495, -5.025], [-1.519, 1.501, -5.026], [-1.519, 4.751, -4.484], [-10.634, 4.751, -4.484], [-7.596, 4.751, -4.484], [-4.557, 4.751, -4.484], [-12.153, 3.757, -4.196], [-9.115, 3.757, -4.196], [-6.076, 3.757, -4.196], [-3.038, 3.757, -4.196], [-12.153, 1.848, -3.866], [-9.115, 1.848, -3.866], [-6.076, 1.848, -3.866], [-3.038, 1.848, -3.866], [-1.519, 6.085, -3.178], [-10.634, 6.085, -3.178], [-7.596, 6.085, -3.178], [-4.557, 6.085, -3.178], [-10.634, 2.013, -2.462], [-7.596, 2.013, -2.462], [-4.557, 2.013, -2.462], [-1.519, 2.013, -2.462], [-10.634, 0.123, -1.775], [-7.596, 0.123, -1.775], [-4.557, 0.123, -1.775], [-1.519, 0.123, -1.775], [-12.153, 4.341, -1.445], [-9.115, 4.341, -1.445], [-6.076, 4.341, -1.445], [-3.038, 4.341, -1.445], [-10.634, 3.348, -1.156], [-7.596, 3.348, -1.156], [-4.557, 3.348, -1.156], [-1.519, 3.348, -1.156], [-12.153, 0.476, -0.616], [-9.115, 0.476, -0.616], [-6.076, 0.476, -0.616], [-3.038, 0.476, -0.616], [-10.634, 2.88, 0.616], [-7.596, 2.88, 0.616], [-4.557, 2.88, 0.616], [-1.519, 2.88, 0.616], [-12.153, 0.008, 1.156], [-9.115, 0.008, 1.156], [-6.076, 0.008, 1.156], [-3.038, 0.008, 1.156], [-12.153, 5.143, 1.445], [-9.115, 5.143, 1.445], [-6.076, 5.143, 1.445], [-3.038, 5.143, 1.445], [-12.153, 3.233, 1.775], [-9.115, 3.233, 1.775], [-6.076, 3.233, 1.775], [-3.038, 3.233, 1.775], [-12.153, 1.343, 2.462], [-9.115, 1.343, 2.462], [-6.076, 1.343, 2.462], [-3.038, 1.343, 2.462], [-10.634, 3.399, 3.178], [-7.596, 3.399, 3.178], [-4.557, 3.399, 3.178], [-1.519, 3.399, 3.178], [-10.634, 1.509, 3.866], [-7.596, 1.509, 3.866], [-4.557, 1.509, 3.866], [-1.519, 1.509, 3.866], [-12.153, 5.727, 4.196], [-9.115, 5.727, 4.196], [-6.076, 5.727, 4.196], [-3.038, 5.727, 4.196], [-10.634, 4.734, 4.484], [-7.596, 4.734, 4.484], [-4.557, 4.734, 4.484], [-1.519, 4.734, 4.484], [-12.154, 1.86, 5.023], [-9.116, 1.859, 5.022], [-6.077, 1.861, 5.019], [-3.038, 1.861, 5.02], [-10.639, 4.279, 6.261], [-7.602, 4.272, 6.256], [-4.559, 4.269, 6.254], [-1.519, 4.277, 6.26], [-9.118, 1.398, 6.8], [-6.079, 1.397, 6.795], [-3.042, 1.398, 6.798], [-12.157, 1.401, 6.802], [-4.56, 0.404, 7.083], [-7.599, 0.407, 7.089], [-1.523, 0.408, 7.095], [-10.638, 0.411, 7.101], [-9.119, 4.627, 7.424], [-6.081, 4.621, 7.415], [-3.042, 4.624, 7.418], [-12.156, 4.629, 7.429], [-9.126, 2.735, 8.093], [-6.085, 2.732, 8.088], [-3.04, 2.733, 8.093], [-12.159, 2.734, 8.102], [-7.599, 4.799, 8.816], [-10.644, 4.802, 8.833], [-4.562, 4.793, 8.811], [-1.527, 4.8, 8.828], [-4.559, 2.902, 9.513], [-7.605, 2.896, 9.505], [-1.532, 2.905, 9.519], [-10.641, 2.902, 9.513], [-4.561, 0.985, 9.852], [-7.619, 0.976, 9.868], [-1.524, 0.986, 9.889], [-10.646, 0.984, 9.903], [-7.605, 6.112, 10.16], [-4.566, 6.095, 10.161], [-10.649, 6.09, 10.208], [-1.529, 6.092, 10.189], [-9.12, 3.23, 10.648], [-3.046, 3.222, 10.666], [-6.087, 3.196, 10.647], [-12.162, 3.242, 10.662], [-2.994, 2.62, 12.715], [-6.062, 2.68, 12.7], [-12.117, 2.637, 12.675], [-9.094, 2.797, 12.715], [-4.66, 5.493, 12.759], [-7.646, 5.628, 12.814], [-1.578, 5.651, 12.877], [-10.641, 5.758, 12.943], [-8.948, 4.601, 15.476], [-12.189, 4.375, 15.249], [-12.152, 1.29, 15.547], [-9.15, 1.424, 15.67], [-3.334, 4.81, 15.329], [-6.173, 6.301, 15.289], [-2.825, 2.188, 16.498], [-6.255, 2.735, 15.828], [-1.894, 3.186, 19.207], [-5.885, 4.934, 17.967], [-8.906, 6.357, 18.059], [-11.881, 5.129, 18.065], [-1.225, -0.068, 18.189], [-4.987, 2.01, 18.862], [-8.366, 3.249, 18.742], [-11.107, 2.087, 18.633]]}}, {"contact_face": "(101)", "contact_strains_percent": [1.7, -5.3], "area_angstrom2": 55.9, "formula": "Ga48In30O72", "electron_barrier_eV": 1.39, "hole_barrier_eV": 2.8, "interface_energy_J_per_m2": 1.0, "k_mesh": [4, 4, 1], "largest_force_eV_per_angstrom": 0.078, "relaxation_settled": true, "thickest_mixed_layer_angstrom": 0.0, "contact_atoms": 30, "contact_atoms_over_3.6_angstrom_from_the_semiconductors": 18, "structure_from_the_learned_potential": {"lattice_angstrom": [[-1.519, 6.128, 0.0], [-9.115, 0.0, 0.0], [0.112, 0.021, 36.996]], "species": ["In", "In", "In", "In", "In", "In", "In", "In", "In", "In", "In", "In", "O", "O", "O", "Ga", "Ga", "Ga", "O", "O", "O", "Ga", "Ga", "Ga", "O", "O", "O", "O", "O", "O", "Ga", "Ga", "Ga", "O", "O", "O", "Ga", "Ga", "Ga", "O", "O", "O", "O", "O", "O", "Ga", "Ga", "Ga", "O", "O", "O", "Ga", "Ga", "Ga", "O", "O", "O", "O", "O", "O", "Ga", "Ga", "Ga", "O", "O", "O", "Ga", "Ga", "Ga", "O", "O", "O", "O", "O", "O", "Ga", "Ga", "Ga", "O", "O", "O", "Ga", "Ga", "Ga", "O", "O", "O", "O", "O", "O", "Ga", "Ga", "Ga", "O", "O", "O", "Ga", "Ga", "Ga", "O", "O", "O", "O", "O", "O", "Ga", "Ga", "Ga", "O", "O", "O", "Ga", "Ga", "Ga", "O", "O", "O", "O", "O", "O", "Ga", "Ga", "Ga", "O", "O", "O", "Ga", "Ga", "Ga", "O", "O", "O", "In", "In", "In", "In", "In", "In", "In", "In", "In", "In", "In", "In", "In", "In", "In", "In", "In", "In"], "cartesian_positions_angstrom": [[-6.296, 4.276, -15.516], [-2.363, 0.366, -15.954], [-9.666, 5.375, -15.852], [-3.114, 3.402, -15.518], [-5.596, 1.192, -15.722], [-8.992, 2.224, -15.048], [-4.55, 3.958, -12.837], [-1.528, 3.935, -12.863], [-7.576, 3.862, -12.799], [-4.567, 0.8, -12.672], [-1.571, 0.67, -12.7], [-7.566, 0.535, -12.734], [-7.602, 0.137, -10.665], [-4.563, 0.116, -10.672], [-1.523, 0.124, -10.666], [-1.516, 3.39, -10.18], [-4.557, 3.38, -10.153], [-7.592, 3.371, -10.152], [-9.119, 2.37, -9.907], [-3.036, 2.369, -9.92], [-6.069, 2.362, -9.897], [-9.12, 0.452, -9.517], [-6.08, 0.444, -9.515], [-3.042, 0.451, -9.514], [-1.522, 4.685, -8.836], [-4.561, 4.687, -8.833], [-7.597, 4.683, -8.83], [-7.598, 0.618, -8.107], [-4.557, 0.619, -8.108], [-1.521, 0.62, -8.108], [-3.039, 4.854, -7.413], [-6.08, 4.853, -7.407], [-9.116, 4.852, -7.412], [-6.077, 2.939, -7.116], [-9.114, 2.938, -7.117], [-3.039, 2.94, -7.123], [-7.596, 1.948, -6.794], [-1.52, 1.951, -6.796], [-4.557, 1.95, -6.795], [-1.521, 5.211, -6.266], [-7.598, 5.216, -6.265], [-4.558, 5.212, -6.265], [-7.596, 1.481, -5.027], [-4.557, 1.48, -5.029], [-1.519, 1.482, -5.03], [-1.519, 4.751, -4.484], [-7.596, 4.751, -4.484], [-4.557, 4.751, -4.484], [-9.115, 3.757, -4.196], [-6.076, 3.757, -4.196], [-3.038, 3.757, -4.196], [-9.115, 1.848, -3.866], [-6.076, 1.848, -3.866], [-3.038, 1.848, -3.866], [-1.519, 6.085, -3.178], [-7.596, 6.085, -3.178], [-4.557, 6.085, -3.178], [-7.596, 2.013, -2.462], [-4.557, 2.013, -2.462], [-1.519, 2.013, -2.462], [-7.596, 0.123, -1.775], [-4.557, 0.123, -1.775], [-1.519, 0.123, -1.775], [-9.115, 4.341, -1.445], [-6.076, 4.341, -1.445], [-3.038, 4.341, -1.445], [-7.596, 3.348, -1.156], [-4.557, 3.348, -1.156], [-1.519, 3.348, -1.156], [-9.115, 0.476, -0.616], [-6.076, 0.476, -0.616], [-3.038, 0.476, -0.616], [-7.596, 2.88, 0.616], [-4.557, 2.88, 0.616], [-1.519, 2.88, 0.616], [-9.115, 0.008, 1.156], [-6.076, 0.008, 1.156], [-3.038, 0.008, 1.156], [-9.115, 5.143, 1.445], [-6.076, 5.143, 1.445], [-3.038, 5.143, 1.445], [-9.115, 3.233, 1.775], [-6.076, 3.233, 1.775], [-3.038, 3.233, 1.775], [-9.115, 1.343, 2.462], [-6.076, 1.343, 2.462], [-3.038, 1.343, 2.462], [-7.596, 3.399, 3.178], [-4.557, 3.399, 3.178], [-1.519, 3.399, 3.178], [-7.596, 1.509, 3.866], [-4.557, 1.509, 3.866], [-1.519, 1.509, 3.866], [-9.115, 5.727, 4.196], [-6.076, 5.727, 4.196], [-3.038, 5.727, 4.196], [-7.596, 4.734, 4.484], [-4.557, 4.734, 4.484], [-1.519, 4.734, 4.484], [-9.115, 1.875, 5.031], [-6.076, 1.876, 5.029], [-3.038, 1.877, 5.029], [-7.596, 4.272, 6.265], [-4.556, 4.271, 6.265], [-1.519, 4.276, 6.268], [-6.074, 1.406, 6.796], [-3.036, 1.407, 6.795], [-9.112, 1.406, 6.798], [-4.555, 0.416, 7.117], [-7.593, 0.418, 7.122], [-1.518, 0.418, 7.122], [-6.077, 4.63, 7.408], [-9.114, 4.632, 7.411], [-3.04, 4.632, 7.411], [-6.076, 2.737, 8.107], [-3.038, 2.737, 8.108], [-9.113, 2.74, 8.106], [-4.558, 4.796, 8.829], [-7.595, 4.8, 8.828], [-1.524, 4.803, 8.838], [-4.558, 2.91, 9.52], [-1.517, 2.91, 9.511], [-7.591, 2.908, 9.517], [-4.559, 0.99, 9.901], [-7.604, 0.987, 9.916], [-1.516, 0.992, 9.919], [-7.6, 6.105, 10.156], [-4.559, 6.106, 10.151], [-1.522, 6.096, 10.176], [-6.075, 3.223, 10.674], [-3.034, 3.232, 10.676], [-9.112, 3.252, 10.662], [-3.029, 2.494, 12.656], [-6.072, 2.602, 12.704], [-9.109, 2.614, 12.669], [-4.545, 5.409, 12.774], [-7.57, 5.541, 12.81], [-1.516, 5.59, 12.891], [-6.061, 2.944, 15.896], [0.463, 1.293, 15.577], [-2.657, 2.197, 15.767], [-0.074, 4.372, 15.456], [-4.906, -0.032, 15.53], [-3.377, 5.124, 15.56], [-4.412, 1.648, 18.391], [-7.877, 2.778, 18.975], [-1.902, 3.754, 18.61], [-5.285, 4.694, 18.477], [-8.539, 5.898, 18.127], [-1.148, 0.658, 18.21]]}, "structure_relaxed_in_r2scan": {"lattice_angstrom": [[-1.519, 6.128, 0.0], [-9.115, 0.0, 0.0], [-0.006, -0.138, 36.81]], "species": ["In", "In", "In", "In", "In", "In", "In", "In", "In", "In", "In", "In", "O", "O", "O", "Ga", "Ga", "Ga", "O", "O", "O", "Ga", "Ga", "Ga", "O", "O", "O", "O", "O", "O", "Ga", "Ga", "Ga", "O", "O", "O", "Ga", "Ga", "Ga", "O", "O", "O", "O", "O", "O", "Ga", "Ga", "Ga", "O", "O", "O", "Ga", "Ga", "Ga", "O", "O", "O", "O", "O", "O", "Ga", "Ga", "Ga", "O", "O", "O", "Ga", "Ga", "Ga", "O", "O", "O", "O", "O", "O", "Ga", "Ga", "Ga", "O", "O", "O", "Ga", "Ga", "Ga", "O", "O", "O", "O", "O", "O", "Ga", "Ga", "Ga", "O", "O", "O", "Ga", "Ga", "Ga", "O", "O", "O", "O", "O", "O", "Ga", "Ga", "Ga", "O", "O", "O", "Ga", "Ga", "Ga", "O", "O", "O", "O", "O", "O", "Ga", "Ga", "Ga", "O", "O", "O", "Ga", "Ga", "Ga", "O", "O", "O", "In", "In", "In", "In", "In", "In", "In", "In", "In", "In", "In", "In", "In", "In", "In", "In", "In", "In"], "cartesian_positions_angstrom": [[-6.318, 4.579, -15.414], [-2.38, 0.363, -15.91], [-9.544, 5.361, -15.608], [-3.028, 3.432, -15.49], [-5.588, 1.505, -15.577], [-9.015, 2.161, -14.955], [-4.563, 3.672, -12.925], [-1.513, 3.946, -12.852], [-7.614, 3.875, -12.789], [-4.541, 0.572, -12.716], [-1.573, 0.506, -12.733], [-7.57, 0.579, -12.7], [-7.602, 0.151, -10.646], [-4.566, 0.117, -10.653], [-1.531, 0.137, -10.66], [-1.516, 3.39, -10.203], [-4.565, 3.379, -10.172], [-7.605, 3.38, -10.161], [-9.124, 2.367, -9.862], [-3.043, 2.375, -9.899], [-6.078, 2.371, -9.871], [-9.126, 0.456, -9.508], [-6.08, 0.454, -9.504], [-3.046, 0.459, -9.513], [-1.524, 4.686, -8.827], [-4.562, 4.686, -8.831], [-7.6, 4.686, -8.812], [-7.598, 0.622, -8.09], [-4.557, 0.623, -8.096], [-1.527, 0.622, -8.097], [-3.038, 4.856, -7.426], [-6.081, 4.858, -7.418], [-9.119, 4.858, -7.42], [-6.078, 2.948, -7.094], [-9.116, 2.948, -7.09], [-3.04, 2.946, -7.103], [-7.598, 1.958, -6.796], [-1.521, 1.958, -6.8], [-4.559, 1.959, -6.798], [-1.523, 5.208, -6.259], [-7.597, 5.212, -6.256], [-4.558, 5.205, -6.262], [-7.596, 1.495, -5.02], [-4.557, 1.496, -5.022], [-1.52, 1.496, -5.023], [-1.519, 4.751, -4.484], [-7.596, 4.751, -4.484], [-4.557, 4.751, -4.484], [-9.115, 3.757, -4.196], [-6.076, 3.757, -4.196], [-3.038, 3.757, -4.196], [-9.115, 1.848, -3.866], [-6.076, 1.848, -3.866], [-3.038, 1.848, -3.866], [-1.519, 6.085, -3.178], [-7.596, 6.085, -3.178], [-4.557, 6.085, -3.178], [-7.596, 2.013, -2.462], [-4.557, 2.013, -2.462], [-1.519, 2.013, -2.462], [-7.596, 0.123, -1.775], [-4.557, 0.123, -1.775], [-1.519, 0.123, -1.775], [-9.115, 4.341, -1.445], [-6.076, 4.341, -1.445], [-3.038, 4.341, -1.445], [-7.596, 3.348, -1.156], [-4.557, 3.348, -1.156], [-1.519, 3.348, -1.156], [-9.115, 0.476, -0.616], [-6.076, 0.476, -0.616], [-3.038, 0.476, -0.616], [-7.596, 2.88, 0.616], [-4.557, 2.88, 0.616], [-1.519, 2.88, 0.616], [-9.115, 0.008, 1.156], [-6.076, 0.008, 1.156], [-3.038, 0.008, 1.156], [-9.115, 5.143, 1.445], [-6.076, 5.143, 1.445], [-3.038, 5.143, 1.445], [-9.115, 3.233, 1.775], [-6.076, 3.233, 1.775], [-3.038, 3.233, 1.775], [-9.115, 1.343, 2.462], [-6.076, 1.343, 2.462], [-3.038, 1.343, 2.462], [-7.596, 3.399, 3.178], [-4.557, 3.399, 3.178], [-1.519, 3.399, 3.178], [-7.596, 1.509, 3.866], [-4.557, 1.509, 3.866], [-1.519, 1.509, 3.866], [-9.115, 5.727, 4.196], [-6.076, 5.727, 4.196], [-3.038, 5.727, 4.196], [-7.596, 4.734, 4.484], [-4.557, 4.734, 4.484], [-1.519, 4.734, 4.484], [-9.115, 1.86, 5.022], [-6.076, 1.86, 5.022], [-3.038, 1.861, 5.022], [-7.593, 4.275, 6.258], [-4.555, 4.277, 6.26], [-1.518, 4.278, 6.26], [-6.074, 1.396, 6.798], [-3.036, 1.398, 6.798], [-9.113, 1.396, 6.797], [-4.554, 0.409, 7.096], [-7.593, 0.408, 7.094], [-1.518, 0.41, 7.1], [-6.074, 4.627, 7.422], [-9.111, 4.626, 7.421], [-3.036, 4.627, 7.424], [-6.073, 2.732, 8.094], [-3.035, 2.732, 8.098], [-9.114, 2.734, 8.089], [-4.551, 4.797, 8.828], [-7.588, 4.799, 8.82], [-1.517, 4.798, 8.828], [-4.55, 2.898, 9.513], [-1.512, 2.898, 9.504], [-7.586, 2.899, 9.503], [-4.554, 0.982, 9.884], [-7.596, 0.984, 9.877], [-1.509, 0.981, 9.894], [-7.596, 6.096, 10.185], [-4.552, 6.102, 10.179], [-1.51, 6.092, 10.189], [-6.068, 3.212, 10.656], [-3.029, 3.216, 10.657], [-9.105, 3.233, 10.634], [-2.999, 2.745, 12.711], [-6.051, 2.766, 12.72], [-9.088, 2.76, 12.68], [-4.608, 5.586, 12.854], [-7.653, 5.612, 12.846], [-1.54, 5.682, 12.9], [-6.094, 2.809, 15.864], [0.375, 1.307, 15.402], [-2.685, 1.973, 15.689], [-0.017, 4.424, 15.433], [-4.834, -0.172, 15.511], [-3.304, 4.884, 15.505], [-4.311, 1.567, 18.382], [-7.966, 2.925, 18.947], [-1.85, 3.695, 18.528], [-5.292, 4.559, 18.412], [-8.622, 6.119, 18.021], [-1.212, 0.533, 18.074]]}}, {"contact_face": "(101)", "contact_strains_percent": [1.7, -5.3], "area_angstrom2": 55.9, "formula": "Ga48In30O72", "electron_barrier_eV": 1.33, "hole_barrier_eV": 2.85, "interface_energy_J_per_m2": 0.99, "k_mesh": [4, 4, 1], "largest_force_eV_per_angstrom": 0.085, "relaxation_settled": true, "thickest_mixed_layer_angstrom": 0.0, "contact_atoms": 30, "contact_atoms_over_3.6_angstrom_from_the_semiconductors": 18, "structure_from_the_learned_potential": {"lattice_angstrom": [[-1.519, 6.128, 0.0], [-9.115, 0.0, 0.0], [-0.372, -0.307, 37.013]], "species": ["In", "In", "In", "In", "In", "In", "In", "In", "In", "In", "In", "In", "O", "O", "O", "Ga", "Ga", "Ga", "O", "O", "O", "Ga", "Ga", "Ga", "O", "O", "O", "O", "O", "O", "Ga", "Ga", "Ga", "O", "O", "O", "Ga", "Ga", "Ga", "O", "O", "O", "O", "O", "O", "Ga", "Ga", "Ga", "O", "O", "O", "Ga", "Ga", "Ga", "O", "O", "O", "O", "O", "O", "Ga", "Ga", "Ga", "O", "O", "O", "Ga", "Ga", "Ga", "O", "O", "O", "O", "O", "O", "Ga", "Ga", "Ga", "O", "O", "O", "Ga", "Ga", "Ga", "O", "O", "O", "O", "O", "O", "Ga", "Ga", "Ga", "O", "O", "O", "Ga", "Ga", "Ga", "O", "O", "O", "O", "O", "O", "Ga", "Ga", "Ga", "O", "O", "O", "Ga", "Ga", "Ga", "O", "O", "O", "O", "O", "O", "Ga", "Ga", "Ga", "O", "O", "O", "Ga", "Ga", "Ga", "O", "O", "O", "In", "In", "In", "In", "In", "In", "In", "In", "In", "In", "In", "In", "In", "In", "In", "In", "In", "In"], "cartesian_positions_angstrom": [[-4.573, 0.947, -15.901], [-7.642, 1.445, -15.734], [-9.01, 4.52, -15.455], [-5.971, 3.98, -15.46], [-1.63, 1.778, -15.608], [-3.039, 4.792, -15.585], [-1.532, 3.733, -12.914], [-4.57, 3.895, -12.828], [-7.61, 4.119, -12.746], [-1.511, 0.536, -12.71], [-4.543, 0.779, -12.694], [-7.627, 0.849, -12.666], [-7.598, 0.128, -10.681], [-1.52, 0.104, -10.653], [-4.557, 0.138, -10.673], [-1.518, 3.384, -10.18], [-7.597, 3.376, -10.143], [-4.559, 3.383, -10.154], [-9.118, 2.364, -9.914], [-3.036, 2.372, -9.913], [-6.078, 2.365, -9.902], [-9.116, 0.445, -9.512], [-3.041, 0.451, -9.514], [-6.077, 0.446, -9.52], [-1.514, 4.679, -8.841], [-7.598, 4.689, -8.829], [-4.564, 4.685, -8.827], [-7.598, 0.618, -8.111], [-1.52, 0.616, -8.105], [-4.556, 0.621, -8.107], [-9.116, 4.851, -7.411], [-3.04, 4.852, -7.411], [-6.077, 4.855, -7.406], [-9.113, 2.938, -7.122], [-3.039, 2.939, -7.122], [-6.079, 2.94, -7.118], [-1.519, 1.951, -6.796], [-7.596, 1.948, -6.795], [-4.559, 1.952, -6.795], [-1.52, 5.21, -6.268], [-7.598, 5.214, -6.265], [-4.557, 5.213, -6.264], [-7.596, 1.48, -5.029], [-4.558, 1.482, -5.029], [-1.519, 1.483, -5.03], [-1.519, 4.751, -4.484], [-7.596, 4.751, -4.484], [-4.557, 4.751, -4.484], [-9.115, 3.757, -4.196], [-6.076, 3.757, -4.196], [-3.038, 3.757, -4.196], [-9.115, 1.848, -3.866], [-6.076, 1.848, -3.866], [-3.038, 1.848, -3.866], [-1.519, 6.085, -3.178], [-7.596, 6.085, -3.178], [-4.557, 6.085, -3.178], [-7.596, 2.013, -2.462], [-4.557, 2.013, -2.462], [-1.519, 2.013, -2.462], [-7.596, 0.123, -1.775], [-4.557, 0.123, -1.775], [-1.519, 0.123, -1.775], [-9.115, 4.341, -1.445], [-6.076, 4.341, -1.445], [-3.038, 4.341, -1.445], [-7.596, 3.348, -1.156], [-4.557, 3.348, -1.156], [-1.519, 3.348, -1.156], [-9.115, 0.476, -0.616], [-6.076, 0.476, -0.616], [-3.038, 0.476, -0.616], [-7.596, 2.88, 0.616], [-4.557, 2.88, 0.616], [-1.519, 2.88, 0.616], [-9.115, 0.008, 1.156], [-6.076, 0.008, 1.156], [-3.038, 0.008, 1.156], [-9.115, 5.143, 1.445], [-6.076, 5.143, 1.445], [-3.038, 5.143, 1.445], [-9.115, 3.233, 1.775], [-6.076, 3.233, 1.775], [-3.038, 3.233, 1.775], [-9.115, 1.343, 2.462], [-6.076, 1.343, 2.462], [-3.038, 1.343, 2.462], [-7.596, 3.399, 3.178], [-4.557, 3.399, 3.178], [-1.519, 3.399, 3.178], [-7.596, 1.509, 3.866], [-4.557, 1.509, 3.866], [-1.519, 1.509, 3.866], [-9.115, 5.727, 4.196], [-6.076, 5.727, 4.196], [-3.038, 5.727, 4.196], [-7.596, 4.734, 4.484], [-4.557, 4.734, 4.484], [-1.519, 4.734, 4.484], [-9.114, 1.876, 5.03], [-6.076, 1.876, 5.03], [-3.038, 1.876, 5.028], [-7.596, 4.274, 6.266], [-4.558, 4.272, 6.264], [-1.518, 4.274, 6.265], [-3.036, 1.406, 6.795], [-6.075, 1.406, 6.797], [-9.113, 1.405, 6.797], [-4.556, 0.417, 7.118], [-1.518, 0.416, 7.118], [-7.594, 0.417, 7.121], [-6.076, 4.632, 7.41], [-3.039, 4.63, 7.409], [-9.115, 4.631, 7.411], [-3.039, 2.738, 8.104], [-6.078, 2.739, 8.108], [-9.115, 2.738, 8.108], [-4.559, 4.8, 8.83], [-7.597, 4.799, 8.836], [-1.519, 4.798, 8.832], [-4.558, 2.909, 9.516], [-7.596, 2.91, 9.518], [-1.519, 2.909, 9.517], [-4.562, 0.99, 9.903], [-1.516, 0.99, 9.91], [-7.595, 0.991, 9.915], [-4.559, 6.108, 10.154], [-7.596, 6.104, 10.16], [-1.518, 6.101, 10.163], [-6.073, 3.242, 10.675], [-3.042, 3.223, 10.665], [-9.113, 3.233, 10.678], [-9.144, 2.531, 12.678], [-3.038, 2.645, 12.702], [-6.137, 2.589, 12.682], [-4.527, 5.528, 12.794], [-1.498, 5.425, 12.804], [-7.585, 5.567, 12.84], [-1.547, 0.228, 15.37], [-4.791, 1.543, 15.371], [-5.889, 4.524, 15.453], [-8.249, 2.367, 15.802], [-2.277, 3.278, 16.16], [-9.058, 5.431, 15.552], [-6.311, 0.879, 18.154], [-2.788, -0.368, 18.115], [-10.263, 5.053, 18.689], [-6.92, 4.001, 18.569], [-3.756, 2.648, 18.862], [-9.566, 1.981, 18.642]]}, "structure_relaxed_in_r2scan": {"lattice_angstrom": [[-1.519, 6.128, 0.0], [-9.115, 0.0, 0.0], [-0.11, -1.032, 36.803]], "species": ["In", "In", "In", "In", "In", "In", "In", "In", "In", "In", "In", "In", "O", "O", "O", "Ga", "Ga", "Ga", "O", "O", "O", "Ga", "Ga", "Ga", "O", "O", "O", "O", "O", "O", "Ga", "Ga", "Ga", "O", "O", "O", "Ga", "Ga", "Ga", "O", "O", "O", "O", "O", "O", "Ga", "Ga", "Ga", "O", "O", "O", "Ga", "Ga", "Ga", "O", "O", "O", "O", "O", "O", "Ga", "Ga", "Ga", "O", "O", "O", "Ga", "Ga", "Ga", "O", "O", "O", "O", "O", "O", "Ga", "Ga", "Ga", "O", "O", "O", "Ga", "Ga", "Ga", "O", "O", "O", "O", "O", "O", "Ga", "Ga", "Ga", "O", "O", "O", "Ga", "Ga", "Ga", "O", "O", "O", "O", "O", "O", "Ga", "Ga", "Ga", "O", "O", "O", "Ga", "Ga", "Ga", "O", "O", "O", "O", "O", "O", "Ga", "Ga", "Ga", "O", "O", "O", "Ga", "Ga", "Ga", "O", "O", "O", "In", "In", "In", "In", "In", "In", "In", "In", "In", "In", "In", "In", "In", "In", "In", "In", "In", "In"], "cartesian_positions_angstrom": [[-4.495, 1.855, -15.453], [-7.542, 1.879, -15.485], [-9.228, 4.889, -15.48], [-6.19, 4.791, -15.542], [-1.487, 1.928, -15.394], [-3.172, 4.932, -15.59], [-1.471, 3.753, -12.882], [-4.493, 3.748, -12.9], [-7.539, 3.754, -12.875], [-1.529, 0.402, -12.706], [-4.567, 0.428, -12.711], [-7.614, 0.471, -12.705], [-7.594, 0.114, -10.642], [-1.518, 0.114, -10.635], [-4.557, 0.114, -10.64], [-1.513, 3.369, -10.18], [-7.588, 3.371, -10.181], [-4.55, 3.374, -10.201], [-9.108, 2.362, -9.885], [-3.031, 2.361, -9.886], [-6.068, 2.364, -9.882], [-9.112, 0.444, -9.5], [-3.038, 0.443, -9.501], [-6.074, 0.446, -9.502], [-1.515, 4.669, -8.826], [-7.594, 4.671, -8.825], [-4.555, 4.667, -8.828], [-7.593, 0.612, -8.095], [-1.515, 0.61, -8.093], [-4.554, 0.611, -8.095], [-9.112, 4.843, -7.421], [-3.038, 4.842, -7.423], [-6.074, 4.841, -7.424], [-9.114, 2.934, -7.1], [-3.036, 2.934, -7.1], [-6.076, 2.934, -7.099], [-1.518, 1.947, -6.796], [-7.594, 1.948, -6.796], [-4.556, 1.948, -6.797], [-1.518, 5.197, -6.263], [-7.593, 5.197, -6.263], [-4.556, 5.196, -6.263], [-7.596, 1.489, -5.021], [-4.557, 1.49, -5.022], [-1.519, 1.489, -5.021], [-1.519, 4.751, -4.484], [-7.596, 4.751, -4.484], [-4.557, 4.751, -4.484], [-9.115, 3.757, -4.196], [-6.076, 3.757, -4.196], [-3.038, 3.757, -4.196], [-9.115, 1.848, -3.866], [-6.076, 1.848, -3.866], [-3.038, 1.848, -3.866], [-1.519, 6.085, -3.178], [-7.596, 6.085, -3.178], [-4.557, 6.085, -3.178], [-7.596, 2.013, -2.462], [-4.557, 2.013, -2.462], [-1.519, 2.013, -2.462], [-7.596, 0.123, -1.775], [-4.557, 0.123, -1.775], [-1.519, 0.123, -1.775], [-9.115, 4.341, -1.445], [-6.076, 4.341, -1.445], [-3.038, 4.341, -1.445], [-7.596, 3.348, -1.156], [-4.557, 3.348, -1.156], [-1.519, 3.348, -1.156], [-9.115, 0.476, -0.616], [-6.076, 0.476, -0.616], [-3.038, 0.476, -0.616], [-7.596, 2.88, 0.616], [-4.557, 2.88, 0.616], [-1.519, 2.88, 0.616], [-9.115, 0.008, 1.156], [-6.076, 0.008, 1.156], [-3.038, 0.008, 1.156], [-9.115, 5.143, 1.445], [-6.076, 5.143, 1.445], [-3.038, 5.143, 1.445], [-9.115, 3.233, 1.775], [-6.076, 3.233, 1.775], [-3.038, 3.233, 1.775], [-9.115, 1.343, 2.462], [-6.076, 1.343, 2.462], [-3.038, 1.343, 2.462], [-7.596, 3.399, 3.178], [-4.557, 3.399, 3.178], [-1.519, 3.399, 3.178], [-7.596, 1.509, 3.866], [-4.557, 1.509, 3.866], [-1.519, 1.509, 3.866], [-9.115, 5.727, 4.196], [-6.076, 5.727, 4.196], [-3.038, 5.727, 4.196], [-7.596, 4.734, 4.484], [-4.557, 4.734, 4.484], [-1.519, 4.734, 4.484], [-9.117, 1.856, 5.026], [-6.079, 1.856, 5.024], [-3.04, 1.857, 5.023], [-7.611, 4.267, 6.257], [-4.571, 4.265, 6.256], [-1.531, 4.268, 6.258], [-3.052, 1.384, 6.795], [-6.091, 1.384, 6.797], [-9.129, 1.384, 6.798], [-4.571, 0.394, 7.093], [-1.534, 0.395, 7.097], [-7.61, 0.397, 7.102], [-6.095, 4.611, 7.416], [-3.054, 4.612, 7.418], [-9.132, 4.613, 7.422], [-3.062, 2.72, 8.093], [-6.104, 2.72, 8.095], [-9.138, 2.719, 8.098], [-4.586, 4.781, 8.818], [-7.626, 4.776, 8.824], [-1.546, 4.78, 8.826], [-4.594, 2.885, 9.502], [-7.631, 2.882, 9.512], [-1.549, 2.885, 9.51], [-4.607, 0.968, 9.863], [-1.559, 0.967, 9.876], [-7.638, 0.962, 9.892], [-4.604, 6.092, 10.159], [-7.636, 6.074, 10.181], [-1.564, 6.078, 10.188], [-6.109, 3.202, 10.662], [-3.076, 3.193, 10.655], [-9.151, 3.185, 10.672], [-9.154, 2.589, 12.711], [-3.105, 2.659, 12.693], [-6.167, 2.576, 12.677], [-4.642, 5.57, 12.783], [-1.596, 5.431, 12.812], [-7.652, 5.461, 12.813], [-1.561, 0.744, 15.184], [-4.764, 1.134, 15.198], [-5.398, 4.19, 15.33], [-8.152, 2.888, 15.909], [-2.259, 3.684, 15.61], [-9.103, 5.955, 15.369], [-6.316, 1.596, 18.484], [-1.842, -0.831, 18.102], [-9.445, 4.98, 18.283], [-6.358, 4.836, 18.219], [-3.334, 2.042, 18.577], [-9.364, 1.854, 18.704]]}}], "notes_on_the_results": {"notes": ["the search could add or remove atoms at the chemical potentials given, as if from a reservoir, and the interface energy includes what that gained; had the two crystals been their only source, with pure elements left over, the same cells would give 0.99 J/m², or less if those elements reacted in turn", "in cells 1 and 3 the thin contact has sheared, changed its structure or lost its order, as most atoms in its middle have left its crystal's sites, and the interface energy includes what that gained", "the learned potential has this contact's own cell up to 4% from r²SCAN's, so its choice of cells, and the strain energy that the interface energy rests on, are less sure", "the valence edge is the highest level on the k-mesh, without spin–orbit coupling, so the gap and the hole barrier may be a little over this method's converged values"]}, "run_times": ["structure search with the learned potential PET-MAD, 3 runs (150 to 201 atoms): 497 to 912 s each on 16 vCPUs (AMD EPYC, Intel Xeon).", "r²SCAN relaxation, 3 runs (150 to 201 atoms): 398 to 771 s each on 16 vCPUs (Intel Xeon).", "r²SCAN single point (201 atoms): 765 s on 16 vCPUs (AMD EPYC).", "r²SCAN single point, 2 runs (150 atoms): 244 to 292 s each on 16 vCPUs (AMD EPYC, Intel Xeon)."]}